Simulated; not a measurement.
{"formula": "Y8Sn3BiTe4", "space_group": "R-3m", "property": "Bader charges", "method": {"name": "r²SCAN+rVV10, with Bader's analysis of the density", "program": "our DFT code", "known_error": "In our tests on over 100 crystals, our DFT code's and VASP's mean charges of an element differed by 0.01 e in the median, and by about 0.3 e at most, in perchlorates, where our DFT code's match a calculation with all the electrons."}, "notes": ["A Bader charge is not an oxidation state: in a salt it's usually smaller, and in an alloy it also counts how the atoms share the space.", "Our own script averages the atoms' charges, and gives any maximum of the density on a bond between two like atoms of a non-metal or metalloid to those atoms.", "Electrons between the atoms, as in an electride, count as an atom's unless the density has a maximum there.", "The values leave out spin–orbit coupling."], "values": {"mean_charges_e": {"Y": 1.69, "Sn": -2.0, "Bi": -1.73, "Te": -1.45}, "mean_basin_volumes_Å3": {"Y": 17.3, "Sn": 42.5, "Bi": 43.2, "Te": 42.5}}, "structure": {"cell": {"a": 8.781, "c": 21.518}, "sites": [["Y", "6c", 0, 0, 0.2452], ["Y", "18h", 0.1637, 0.8363, 0.0878], ["Sn", "9d", 0.5, 0, 0.5], ["Bi", "3b", 0, 0, 0.5], ["Te", "3a", 0, 0, 0], ["Te", "9e", 0.5, 0, 0]], "relaxed_in": "r²SCAN+rVV10", "starting_structure": "a calculated one from the Alexandria database"}, "ground_state": {"method": "r²SCAN+rVV10", "program": "our DFT code", "energy_above_hull_meV_per_atom": 2, "magnetic_order": "none"}, "run_times": {"this_property": ["Our DFT code, r²SCAN+rVV10 single point with Bader charges (16 atoms, 8×8×8 k-mesh): 33 s on 16 vCPUs (AMD EPYC)."]}}